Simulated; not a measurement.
{"formula": "C14H16MnN2O6", "space_group": "P2_1/c", "property": "relaxed structure and formation energy", "method": {"name": "r²SCAN+rVV10", "program": "dft", "known_error": "On molecular and organic crystals with hydrogen in our tests, none with a Hubbard U, it put 14 formation energies 0.1 eV per atom below their measured enthalpies, and made volumes 5% too small, on average. Its competing phases and elements may have used any of our builds. Put on one zero, their energies agreed within 0.13 meV per atom in nine of ten, but about one magnetic run in fifty ended in another state."}, "notes": ["The hull is built from a list of measured and predicted phases of these elements, in the same method. Most of those were relaxed by a learned potential and then loosely by DFT, which in a few left the potential's cell as it was.", "In our tests the cohesive energies of 22 transition metals missed by 0.4 eV per atom on average, and a compound carries its elements' errors in proportion.", "The formation energy leaves out zero-point energy, which matters with so much hydrogen.", "An organic compound can lie far above the hull and still keep, since its bonds change only over high barriers.", "The groups are judged by their atoms' distances, and leave out bonds to metals.", "A label such as H1 counts that element's sites, in the structure's order.", "The formation energy is relative to N₂ molecules, H₂ molecules, antiferromagnetic δ-Mn (lower in r²SCAN+rVV10 than its usual form), graphite and O₂ molecules.", "Our list of phases has no other structure of this formula, so none was compared.", "Without a U, the gap in r²SCAN+rVV10 of a compound with moments on an open d shell can be several times too narrow.", "r²SCAN+rVV10 can choose the wrong magnetic order, or give one to a crystal that really has none."], "caution": "Some of these results are doubtful; see the notes after them.", "structure": {"cell": {"a": 9.916, "b": 10.128, "c": 6.993, "beta": 103.08}, "sites": [["N", "4e", 0.1586, 0.1596, 0.0854], ["H", "4e", 0.0162, 0.2038, 0.6355], ["H", "4e", 0.1754, 0.7252, 0.6237], ["H", "4e", 0.1856, 0.6246, 0.8], ["H", "4e", 0.3149, 0.0363, 0.0483], ["H", "4e", 0.4047, 0.0485, 0.5691], ["H", "4e", 0.412, 0.6663, 0.3187], ["H", "4e", 0.4181, 0.7046, 0.9881], ["H", "4e", 0.4731, 0.6357, 0.5717], ["Mn", "2a", 0, 0, 0], ["C", "4e", 0.1197, 0.217, 0.6124], ["C", "4e", 0.1566, 0.5278, 0.1362], ["C", "4e", 0.2055, 0.1091, 0.6076], ["C", "4e", 0.2879, 0.1389, 0.0646], ["C", "4e", 0.3373, 0.1319, 0.5767], ["C", "4e", 0.3831, 0.2395, 0.0616], ["C", "4e", 0.4728, 0.7079, 0.4556], ["O", "4e", 0.0671, 0.5433, 0.2359], ["O", "4e", 0.1629, 0.6313, 0.6565], ["O", "4e", 0.2101, 0.6209, 0.0581]], "relaxed_in": "r²SCAN+rVV10", "before_relaxation": {"source": "a measured one from the Crystallography Open Database", "space_group": "P2_1/c", "cell": {"a": 10.07, "b": 10.189, "c": 7.174, "beta": 101.8}, "sites": [["N", "4e", 0.1569, 0.1618, 0.0817], ["H", "4e", 0.0331, 0.1996, 0.6292], ["H", "4e", 0.166, 0.7093, 0.6217], ["H", "4e", 0.1737, 0.6212, 0.7782], ["H", "4e", 0.3129, 0.0548, 0.0522], ["H", "4e", 0.395, 0.0625, 0.5759], ["H", "4e", 0.4297, 0.6673, 0.3332], ["H", "4e", 0.4299, 0.7142, 0.9726], ["H", "4e", 0.4778, 0.6468, 0.5532], ["Mn", "2a", 0, 0, 0], ["C", "4e", 0.1203, 0.2148, 0.6093], ["C", "4e", 0.1588, 0.5289, 0.14], ["C", "4e", 0.2062, 0.1084, 0.6097], ["C", "4e", 0.2856, 0.141, 0.065], ["C", "4e", 0.3367, 0.1323, 0.5827], ["C", "4e", 0.3803, 0.2397, 0.0658], ["C", "4e", 0.4762, 0.7069, 0.4497], ["O", "4e", 0.0744, 0.544, 0.2441], ["O", "4e", 0.1567, 0.631, 0.6579], ["O", "4e", 0.2083, 0.6202, 0.0581]]}}, "values": {"formation_energy_eV_per_atom": -0.453, "energy_above_hull_meV_per_atom": 142, "cohesive_energy_eV_per_atom": 4.95, "band_gap_eV": 1.65, "gap_is_direct": true, "least_direct_gap_eV": 1.65, "density_g_per_cm3": 1.76, "volume_Å3_per_atom": 8.77, "magnetic_order": "ferromagnetic", "kind_of_order_is_decided_in_this_method": false, "net_moment_μB_per_formula_unit": 5.0, "covalent_groups_of_non_metals_per_formula_unit": {"C7H6NO2": 2, "H2O": 2}, "dimensions_of_bonding": 2, "is_polar": false, "nearest_neighbours_Å": {"H–O": 0.98, "H–C": 1.08, "C–O": 1.26, "N–C": 1.33, "C–C": 1.39, "Mn–O": 2.15}, "neighbours": {"N": "2 C at 1.33 and 1.34 Å (118° apart) and 1 Mn at 2.24 Å", "H1, H4, H5, H6, H7 and H8": "1 C at 1.08 to 1.09 Å", "H2": "1 O at 0.99 Å, facing 1 O at 1.68 Å (O–H···O 174°)", "H3": "1 O at 0.98 Å, facing 1 O at 1.77 Å (O–H···O 174°)", "Mn": "4 O (2 at 2.15 and 2 at 2.19 Å) and 2 N at 2.24 Å [MnO₄N₂ octahedron, angles 85 to 95°]", "C1 and C4": "1 H at 1.08 to 1.09 Å, 1 N at 1.33 to 1.34 Å and 1 C at 1.39 Å (N–C–C 122 to 124°)", "C2": "2 O at 1.26 Å (124° apart) and 1 C at 1.50 Å", "C3 and C6": "3 C at 1.39 to 1.50 Å", "C5": "1 H at 1.09 Å and 2 C at 1.39 Å (C–C–C 120°)", "C7": "3 H at 1.09 Å and 1 C at 1.50 Å", "O1": "1 C at 1.26 Å and 1 Mn at 2.15 Å (C–O–Mn 148°)", "O2": "2 H at 0.98 and 0.99 Å (107° apart) and 1 Mn at 2.19 Å", "O3": "1 C at 1.26 Å"}, "lowest_mixture_of_other_formulas": [{"formula": "NH3·H2O", "space_group": "Pbca", "share_of_atoms": 0.359, "formation_energy_eV_per_atom": -0.675}, {"formula": "C", "share_of_atoms": 0.353}, {"formula": "H2O", "space_group": "R-3", "share_of_atoms": 0.154, "formation_energy_eV_per_atom": -1.067, "structure_is_from": "the Materials Project"}, {"formula": "MnO(OH)", "space_group": "P2_1/c", "share_of_atoms": 0.103, "formation_energy_eV_per_atom": -1.754, "structure_is_from": "the Materials Project"}, {"formula": "CH4", "space_group": "I-43m", "share_of_atoms": 0.032, "formation_energy_eV_per_atom": -0.258, "structure_is_from": "the Materials Project"}], "energy_above_that_mixture_meV_per_atom": 142}, "measured": ["Measured at an unlisted temperature: a = 10.070 Å, b = 10.189 Å, c = 7.174 Å and β = 101.80° (Li et al., CrystEngComm, 2014; COD 7216792). The relaxed volume is 5.1% smaller. In the measured cell, the relaxed fractional coordinates put every atom but H within 0.09 Å of its measured place, and every H within 0.21 Å. A measured place of H is often rough, above all where it was found with X-rays, which hardly see H and put it too near the atom that it is bonded to."], "notes_on_the_results": {"notes": ["DFT reaches this structure both by itself and after a learned potential has taken the relaxation's first steps. No distortion of lower symmetry was looked for, except any that an order of spins or orbitals brings, so the crystal may be unstable against one.", "The lowest orders that were compared lie within 1 meV per magnetic atom of each other, so in this method the crystal would order only below about 10 K, if at all, unless other pairs of spins couple more strongly.", "Its volume ends 5% smaller than in the measured structure from which it began. The calculation leaves out thermal and zero-point expansion.", "The strongest bonds, judged by their lengths, form layers, and the shortest contact between those is H–H at 2.33 Å. Between atoms other than H it is C–O at 3.34 Å.", "The magnetic order is undecided, since the lowest states are too close to rank with confidence.", "The band gap is direct, at Γ. Both edges of the gap belong to the majority spin."]}, "run_times": {"relaxation_and_ground_state": ["The learned potential PET-OMat, first guess at the structure, which DFT may not use (78 atoms): 40 s on 4 vCPUs (AMD EPYC).", "r²SCAN+rVV10 single point, 13 runs (spin-polarised): from 16 s (78 atoms, 20 k-points, light settings) to 36 s (156 atoms, 12 k-points, light settings) on 16 vCPUs (AMD EPYC), summing to 5.2 min.", "r²SCAN+rVV10 relaxation, 5 runs (spin-polarised): from 27 s (78 atoms, 20 k-points, 2 steps) to 67 s (78 atoms, 16 k-points, 13 steps) on 16 vCPUs (AMD EPYC), summing to 3.9 min.", "r²SCAN+rVV10 single point with band energies, 2 runs (78 atoms, 60 k-points, spin-polarised): 39 s (bands at 10 k-points) and 80 s (bands at 63 k-points) on 16 vCPUs (AMD EPYC).", "Together these used 3.0 vCPU-hours."]}}